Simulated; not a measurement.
{"material": "amorphous Ti₀.₆B₀.₄O₁.₈ on GaN", "family": "amorphous insulators on GaN and silicon carbide", "design": {"channel": "GaN", "host": "Ti", "guest": "B", "share": 0.4, "nitrogen": 0}, "what": "one cell of amorphous Ti₀.₆B₀.₄O₁.₈", "formula": "Ti24B16O72", "method": "Quenched from the melt with the learned potential PET-MAD, which also gave the vibrations, and relaxed with its cell in r²SCAN (our DFT code). The gap with vibrations is from one snapshot, so its difference from the gap at rest is noisy. A gap is at Γ. It passes over one filled level for every 20 anions, and up to as many empty ones that are spread over fewer than ten atoms. The optical permittivity is from r²SCAN in VASP.", "check_against_measurements": {"summary": "Barriers for holes were compared with 18 photoemission values from three groups, mostly of simple oxides on GaN. A change of insulator within one group's values was 0.63 eV off, against 1.03 eV for predicting no change, but among the metal oxides alone it was hardly better than predicting no change. Barriers for electrons failed the same check (1.6 eV off, no better than no change), and oxynitrides, the interface's own dipole and the other properties are unchecked.", "properties": {"barrier for holes": {"bar": "missed, with an error in a change of 0.63 eV, where 0.5 was allowed and predicting no change gives 1.03", "least_change_taken_as_resolved": "0.65 eV"}}, "failed": {"barrier for electrons": "an error in a change of 1.63 eV, against a bar of 0.50 and 1.60 for predicting no change"}}, "known_limit": "Against 12 measured cases on GaN and SiC, ten of this method's conduction edges were within about 0.8 eV, as often high as low. MgO's was about 3 eV too low, and that of an oxide of Al and Ti 1.5 eV too high. So a change in the barrier for electrons between insulators was no better than predicting none.", "caveats": ["By our own rule, a cell is partly crystallised if its cations' strongest Bragg peak is over half a perfect crystal's. Glassy ones have 0.15 to 0.4 of it, and some lie between.", "The hybrid's gaps of these glasses can miss those of real films by about 2 eV either way. Silica's is 9.9 eV against a measured 8.9 (Afanas'ev and Stesmans, 2000), and MgO's barriers on GaN are 2.3 eV for holes and 0.1 for electrons, against a measured 1.2 and 2.8 (Supardan and colleagues, 2019)."], "quench_ps": 14.1, "partly_crystallised": false, "density_g_cm3": 2.736, "optical_permittivity_zz": 3.74, "gap_ev": {"r2scan": 3.461, "hse06": 4.686, "dielectric_dependent_pbe0": 5.629, "dielectric_dependent_pbe0_with_vibrations": 5.537}, "cations": {"B": {"anions_around": 3.0, "median_bond_angstrom": 1.364}, "Ti": {"anions_around": 5.208, "median_bond_angstrom": 1.889}}, "largest_force_left_ev_angstrom": 0.029, "structure_from_learned_potential": {"lattice_angstrom": [[11.492, 0.0, 0.0], [0.0, 11.492, 0.0], [0.0, 0.0, 11.492]], "sites_fractional": [["O", 0.1562, 0.1934, 0.0329], ["O", 0.6934, 0.7057, 0.7171], ["O", 0.5149, 0.6196, 0.6699], ["Ti", 0.2115, 0.3928, 0.6592], ["O", 0.1662, 0.4353, 0.9766], ["Ti", 0.2336, 0.1915, 0.8852], ["Ti", 0.1084, 0.8815, 0.4952], ["O", 0.311, 0.4765, 0.7507], ["Ti", 0.3356, 0.8805, 0.2916], ["O", 0.9734, 0.9469, 0.4187], ["O", 0.907, 0.2892, 0.7001], ["O", 0.0056, 0.9424, 0.6455], ["O", 0.4546, 0.1735, 0.1483], ["O", 0.0951, 0.148, 0.587], ["O", 0.9304, 0.1881, 0.4121], ["Ti", 0.9653, 0.082, 0.298], ["B", 0.1641, 0.0682, 0.6409], ["Ti", 0.969, 0.2354, 0.5616], ["O", 0.8316, 0.1025, 0.6053], ["Ti", 0.2974, 0.9378, 0.8527], ["O", 0.5812, 0.3044, 0.7971], ["B", 0.6241, 0.6898, 0.9637], ["B", 0.9962, 0.8245, 0.1367], ["Ti", 0.1477, 0.3508, 0.1116], ["O", 0.1716, 0.2889, 0.7634], ["O", 0.6855, 0.2728, 0.497], ["O", 0.1018, 0.1231, 0.2441], ["O", 0.7535, 0.3788, 0.154], ["B", 0.4916, 0.2725, 0.0934], ["O", 0.1423, 0.9676, 0.9579], ["O", 0.3568, 0.155, 0.5962], ["O", 0.3928, 0.4959, 0.2849], ["B", 0.6629, 0.3003, 0.3837], ["O", 0.3426, 0.0768, 0.9075], ["O", 0.2198, 0.9857, 0.5656], ["O", 0.5315, 0.0479, 0.4969], ["Ti", 0.4801, 0.1358, 0.298], ["O", 0.6835, 0.4107, 0.346], ["B", 0.0391, 0.4928, 0.5563], ["O", 0.055, 0.3756, 0.5395], ["O", 0.605, 0.7904, 0.5473], ["B", 0.3446, 0.2354, 0.5085], ["O", 0.4041, 0.9367, 0.7202], ["O", 0.6062, 0.1336, 0.6868], ["O", 0.1527, 0.6362, 0.8541], ["Ti", 0.7682, 0.7154, 0.2583], ["Ti", 0.8738, 0.2815, 0.1189], ["B", 0.3296, 0.5565, 0.3636], ["B", 0.5881, 0.6611, 0.7517], ["O", 0.7269, 0.1656, 0.847], ["O", 0.416, 0.8609, 0.4698], ["O", 0.0905, 0.748, 0.5656], ["Ti", 0.6758, 0.1228, 0.5476], ["O", 0.9599, 0.0728, 0.8442], ["Ti", 0.8779, 0.205, 0.8307], ["Ti", 0.3403, 0.4618, 0.9038], ["O", 0.7259, 0.9847, 0.4518], ["O", 0.1716, 0.8431, 0.7744], ["O", 0.6528, 0.808, 0.305], ["O", 0.8781, 0.784, 0.1464], ["O", 0.941, 0.8238, 0.8728], ["O", 0.2723, 0.3442, 0.2067], ["O", 0.0601, 0.7507, 0.0689], ["O", 0.2004, 0.8536, 0.3698], ["Ti", 0.8761, 0.9572, 0.5535], ["B", 0.1274, 0.568, 0.2777], ["O", 0.1844, 0.0632, 0.7573], ["O", 0.3117, 0.7136, 0.6485], ["O", 0.0254, 0.9327, 0.172], ["O", 0.3231, 0.595, 0.0077], ["O", 0.961, 0.5761, 0.9715], ["Ti", 0.1695, 0.6969, 0.7024], ["O", 0.6167, 0.2136, 0.315], ["B", 0.6367, 0.2007, 0.7801], ["O", 0.7242, 0.5703, 0.2236], ["Ti", 0.4036, 0.7216, 0.0534], ["O", 0.5625, 0.7082, 0.0633], ["O", 0.2784, 0.9808, 0.1794], ["Ti", 0.897, 0.7168, 0.9808], ["O", 0.1146, 0.5363, 0.6381], ["O", 0.867, 0.1359, 0.1847], ["O", 0.7418, 0.693, 0.9646], ["O", 0.4986, 0.4509, 0.913], ["Ti", 0.4398, 0.7066, 0.5598], ["O", 0.3771, 0.2064, 0.3955], ["O", 0.3617, 0.7557, 0.2051], ["B", 0.5467, 0.3428, 0.904], ["O", 0.8529, 0.6915, 0.3878], ["Ti", 0.5893, 0.904, 0.4173], ["O", 0.2109, 0.5674, 0.3638], ["O", 0.3348, 0.3028, 0.9237], ["O", 0.4839, 0.9722, 0.2938], ["O", 0.2996, 0.3413, 0.5344], ["O", 0.9016, 0.2833, 0.9661], ["Ti", 0.0388, 0.9383, 0.8222], ["B", 0.7181, 0.4518, 0.2391], ["Ti", 0.3937, 0.9993, 0.5823], ["B", 0.374, 0.4051, 0.2122], ["O", 0.9557, 0.5553, 0.5009], ["B", 0.7013, 0.773, 0.6205], ["O", 0.3631, 0.8352, 0.954], ["O", 0.3943, 0.6124, 0.4465], ["O", 0.5583, 0.2672, 0.9964], ["O", 0.0052, 0.3447, 0.1771], ["O", 0.5577, 0.67, 0.8658], ["Ti", 0.1509, 0.0349, 0.1104], ["B", 0.9464, 0.618, 0.4015], ["O", 0.4665, 0.3789, 0.1425], ["O", 0.019, 0.6096, 0.3078], ["Ti", 0.1185, 0.5946, 0.999], ["O", 0.1449, 0.5346, 0.1662], ["O", 0.8018, 0.8296, 0.6041]]}, "structure_after_r2scan": {"lattice_angstrom": [[11.536, -0.294, -0.044], [-0.294, 11.828, 0.1], [-0.044, 0.1, 11.011]], "sites_fractional": [["O", 0.1501, 0.1674, 0.0165], ["O", 0.6772, 0.7437, 0.7369], ["O", 0.49, 0.6592, 0.6989], ["Ti", 0.2076, 0.3967, 0.6548], ["O", 0.1718, 0.4517, 0.9892], ["Ti", 0.2383, 0.1826, 0.8729], ["Ti", 0.0981, 0.8735, 0.4897], ["O", 0.3032, 0.483, 0.7531], ["Ti", 0.3345, 0.8822, 0.2883], ["O", 0.9649, 0.9115, 0.4028], ["O", 0.9278, 0.2392, 0.7004], ["O", 0.0003, 0.9496, 0.6329], ["O", 0.4874, 0.1944, 0.1769], ["O", 0.1093, 0.1622, 0.568], ["O", 0.9289, 0.1114, 0.4399], ["Ti", 0.9591, 0.0507, 0.2885], ["B", 0.1586, 0.0753, 0.6269], ["Ti", 0.972, 0.2325, 0.5477], ["O", 0.7927, 0.0648, 0.6352], ["Ti", 0.2891, 0.9305, 0.8537], ["O", 0.6025, 0.3352, 0.7984], ["B", 0.6373, 0.6911, 0.987], ["B", 0.9695, 0.8194, 0.1304], ["Ti", 0.1716, 0.3215, 0.0833], ["O", 0.1748, 0.2897, 0.7597], ["O", 0.7948, 0.2665, 0.493], ["O", 0.0958, 0.1043, 0.2441], ["O", 0.7785, 0.3725, 0.149], ["B", 0.5033, 0.2909, 0.1081], ["O", 0.1384, 0.9499, 0.9517], ["O", 0.3574, 0.1558, 0.6163], ["O", 0.3904, 0.4992, 0.2983], ["B", 0.7229, 0.3023, 0.4034], ["O", 0.3418, 0.0755, 0.8959], ["O", 0.212, 0.9932, 0.5533], ["O", 0.5325, 0.0506, 0.5018], ["Ti", 0.4959, 0.1395, 0.3285], ["O", 0.7269, 0.4063, 0.3518], ["B", 0.0281, 0.4902, 0.5524], ["O", 0.0485, 0.3779, 0.5289], ["O", 0.5897, 0.8149, 0.5579], ["B", 0.346, 0.2343, 0.5237], ["O", 0.3949, 0.9305, 0.7139], ["O", 0.6112, 0.2025, 0.6482], ["O", 0.1631, 0.6484, 0.8658], ["Ti", 0.7388, 0.6999, 0.2442], ["Ti", 0.8856, 0.2696, 0.1097], ["B", 0.3373, 0.5686, 0.3737], ["B", 0.5719, 0.6986, 0.775], ["O", 0.7005, 0.1625, 0.8357], ["O", 0.4056, 0.871, 0.463], ["O", 0.0632, 0.7459, 0.5685], ["Ti", 0.6861, 0.1287, 0.5345], ["O", 0.9258, 0.0241, 0.8592], ["Ti", 0.857, 0.1542, 0.8222], ["Ti", 0.3374, 0.4684, 0.9114], ["O", 0.7227, 0.9922, 0.4267], ["O", 0.1703, 0.8457, 0.7613], ["O", 0.6409, 0.7931, 0.319], ["O", 0.8538, 0.7759, 0.1341], ["O", 0.9461, 0.7906, 0.8419], ["O", 0.2707, 0.352, 0.2066], ["O", 0.0371, 0.7525, 0.0645], ["O", 0.1968, 0.846, 0.3639], ["Ti", 0.8675, 0.9597, 0.5372], ["B", 0.1414, 0.6031, 0.2896], ["O", 0.1652, 0.0653, 0.7519], ["O", 0.2842, 0.7122, 0.6259], ["O", 0.0019, 0.9275, 0.1617], ["O", 0.3524, 0.6001, 0.0109], ["O", 0.9625, 0.5649, 0.975], ["Ti", 0.1519, 0.6945, 0.7021], ["O", 0.6356, 0.2188, 0.3777], ["B", 0.6378, 0.2322, 0.7645], ["O", 0.713, 0.5521, 0.2054], ["Ti", 0.4281, 0.7275, 0.0488], ["O", 0.5974, 0.7189, 0.0976], ["O", 0.2738, 0.9778, 0.1698], ["Ti", 0.8965, 0.6979, 0.9681], ["O", 0.1014, 0.5324, 0.6415], ["O", 0.8638, 0.1354, 0.1933], ["O", 0.7423, 0.6583, 0.9582], ["O", 0.4935, 0.4557, 0.91], ["Ti", 0.4274, 0.7298, 0.5649], ["O", 0.3779, 0.1997, 0.4079], ["O", 0.3784, 0.7665, 0.2023], ["B", 0.5546, 0.3609, 0.906], ["O", 0.8407, 0.671, 0.3657], ["Ti", 0.5873, 0.9068, 0.4068], ["O", 0.2199, 0.5825, 0.3822], ["O", 0.311, 0.3079, 0.9517], ["O", 0.4858, 0.9842, 0.289], ["O", 0.3051, 0.3382, 0.5413], ["O", 0.8965, 0.2421, 0.9517], ["Ti", 0.0298, 0.9238, 0.8088], ["B", 0.7383, 0.4434, 0.2329], ["Ti", 0.3849, 0.0052, 0.5777], ["B", 0.3737, 0.4127, 0.2209], ["O", 0.9434, 0.5458, 0.4944], ["B", 0.6889, 0.7935, 0.6248], ["O", 0.3641, 0.8365, 0.954], ["O", 0.413, 0.6284, 0.4484], ["O", 0.562, 0.2864, 0.0022], ["O", 0.0288, 0.3279, 0.1497], ["O", 0.5505, 0.6999, 0.8989], ["Ti", 0.1427, 0.0193, 0.1046], ["B", 0.9399, 0.6166, 0.3952], ["O", 0.4681, 0.3907, 0.1523], ["O", 0.0296, 0.6306, 0.3156], ["Ti", 0.1158, 0.5989, 0.0129], ["O", 0.1728, 0.5999, 0.1729], ["O", 0.7946, 0.8269, 0.5837]]}, "run_times": ["r²SCAN and HSE06 on the channel's crystal in our DFT code (4 atoms): 11 s on 16 vCPUs (Intel Xeon).", "melt, quench and vibrations of the glass with PET-MAD, 6 runs (112 atoms): 1,179 to 2,327 s each on 4 vCPUs (AMD EPYC, Intel Xeon).", "r²SCAN relaxation of the glass in our DFT code, 6 runs (112 atoms): 218 to 705 s each on 16 vCPUs (AMD EPYC, Intel Xeon).", "levels of the glass in our DFT code, once with HSE06 and twice with dielectric-dependent PBE0, 6 runs (112 atoms): 315 to 599 s each on 16 vCPUs (AMD EPYC).", "melt and quench of the insulator on the channel with PET-MAD, 10 runs (289 atoms): 810 to 5,289 s each on 16 vCPUs (AMD EPYC, Intel Xeon).", "r²SCAN relaxation of the stack in our DFT code, 10 runs (379 atoms): 434 to 1,905 s each on 16 vCPUs (Intel Xeon)."]}